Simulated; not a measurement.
{"conductor": "Ir (fcc)", "boundary": "Σ29 (520)[001] symmetric tilt boundary", "disorientation_deg": 43.6, "series": ["The resistance of grain boundaries in Ir (fcc): symmetric tilt about [001]", "The resistance of the Σ29 (520)[001] symmetric tilt boundary in cubic conductors"], "method": "Landauer transmission at zero bias between two semi-infinite perfect crystals, from plane-wave PAW DFT in our DFT code, in r²SCAN, PBEsol, LAK (the meta-GGA of Lebeda, Aschebrock and Kümmel) and PBEsol+SOC (with spin–orbit coupling), all on one structure. The junction's potential comes from a slab of 136 atoms, with about 15 Å or more of each crystal, k-points that span 38 Å or more, a Gaussian smearing of 0.1 eV and no search for lower electronic states. In r²SCAN, PBEsol and LAK the program then solved that slab again with Fermi–Dirac occupations at 300 K, on k-points that it chose for an error of 1% in the resistance (210 inequivalent ones in r²SCAN, where the table of runs counts the first run's). Each crystal's potential comes from a bulk run of its own. The plane waves fade out smoothly around 570 eV in r²SCAN, 330 eV in PBEsol, 570 eV in LAK and 330 eV in PBEsol+SOC. The conductance per area, G, is averaged over the electrons' energies at 300 K, with the atoms at rest, and is summed over 282 inequivalent k-points in r²SCAN, which the program refined. With G₁ and G₂ the perfect crystals' ballistic conductances, the specific resistance is 1/G − (1/G₁ + 1/G₂)/2, a formula that takes the arriving electrons' directions to be randomised. 1 fΩ m² is 10⁻¹⁵ Ω m². In PBEsol+SOC we left out the program's second self-consistent run, at 300 K and on refined k-points.", "structure_found_by": "The clean boundary is flat, ordered and at 0 K. 1,611 trials on interatomic potentials, ranked by the learned potential PET-MAD, proposed its forms. r²SCAN relaxed the best in a periodic bicrystal, whose boundaries are about 13 Å apart, and this is the lowest that ended soundly, or the simplest that ties with it. It was then set between two perfect crystals at r²SCAN's lattice, which were held at the offset of that bicrystal's grains, and r²SCAN relaxed the 19 Å between them again, in a slab with about 7 Å or more of each.", "tests": "On 15 ordered grain boundaries in 11 conductors, 25 Å of each crystal in the slab changed the resistance by at most 0.5%. Relaxing a region about 10 Å thicker around each of those boundaries changed its resistance by at most 2%. As a second code, SIESTA with TBtrans repeated 200 of our smaller ordered boundaries in PBEsol, on the same structures and by the same formula. Of those, 95 had a guest, and 183 were drawn at random. It gave no result on 2 more. Our DFT code's whole resistance differed from SIESTA's by a median 1.3%, and by at most 20%.", "lab_check": "This method missed its lab check. As a share of what measured polycrystals show for each boundary crossed, which is itself uncertain by up to twofold, the median resistance of clean coincidence boundaries was about 90% in Al, 20% in Cu and 20% in Ni. Against less certain measurements it was about 50% in Au and 80% in Mo. Aluminium's coherent twin resisted 9 times as much as in its one measurement, in each of two programs. Earlier studies by this method missed too, as real boundaries in bulk metals resisted more than the calculated ones.", "doubts": ["Some of these results are doubtful; see the notes after them."], "results": {"r²SCAN": {"specific_resistance_fOhm_m2": 0.713, "conductance_per_fOhm_m2": 0.832, "perfect_crystal's_ballistic_conductance_per_fOhm_m2": 2.05, "percent_of_channels_reflected": 59.3, "program's_estimate_of_the_k_sum's_error_in_the_conductance_percent": 0.8}, "PBEsol": {"specific_resistance_fOhm_m2": 0.706, "conductance_per_fOhm_m2": 0.8397, "perfect_crystal's_ballistic_conductance_per_fOhm_m2": 2.06, "percent_of_channels_reflected": 59.3, "program's_estimate_of_the_k_sum's_error_in_the_conductance_percent": 0.7}, "LAK": {"specific_resistance_fOhm_m2": 0.747, "conductance_per_fOhm_m2": 0.8049, "perfect_crystal's_ballistic_conductance_per_fOhm_m2": 2.02, "percent_of_channels_reflected": 60.1, "program's_estimate_of_the_k_sum's_error_in_the_conductance_percent": 0.8}, "PBEsol+SOC": {"specific_resistance_fOhm_m2": 0.742, "conductance_per_fOhm_m2": 0.7968, "perfect_crystal's_ballistic_conductance_per_fOhm_m2": 1.95, "percent_of_channels_reflected": 59.1, "program's_estimate_of_the_k_sum's_error_in_the_conductance_percent": 0.9}}, "range_across_methods_as_percent_of_their_mean": 5.6, "resistivity_that_one_such_boundary_across_a_line_every_10_nm_would_add_uOhm_cm": {"r²SCAN": 7.13, "PBEsol": 7.06, "LAK": 7.47, "PBEsol+SOC": 7.42}, "copper_calculated_likewise": {"boundary": "Σ29 (520)[001] symmetric tilt boundary", "specific_resistance_fOhm_m2": {"r²SCAN": 0.147, "PBEsol": 0.147, "LAK": 0.151}, "this_boundary's_over_that": {"r²SCAN": 4.9, "PBEsol": 4.8, "LAK": 4.9}}, "the_boundary": {"about": "In r²SCAN, for the clean boundary in the periodic bicrystal. A bond joins atoms within 3.28 Å. An atom is disturbed if its neighbours lie, as a root mean square, over a tenth of the shortest bond from their places in either grain.", "lattice_constants_A": [3.845, 3.845, 3.845], "energy_J_m2": 1.908, "excess_volume_A3_per_A2": 0.42, "repeat's_area_A2": 39.8, "the_boundary's_plane_is": "no mirror or glide plane", "disturbed_atoms_per_nm2": 32.7, "net_bonds_missing_per_nm2": 22.6, "shortest_distances_A": {"bicrystal": {"Ir–Ir": 2.37}, "bulk": {"Ir–Ir": 2.72}}}, "its_electrons": {"method": "r²SCAN", "percent_reflected_at_0.15_eV_below_the_Fermi_level_at_it_and_0.15_eV_above": [59, 59, 59], "least_and_most_Bader_charge_e": {"between_the_crystals": {"Ir": [-0.06, 0.05]}, "in_the_lower_crystal": {"Ir": 0.0}}}, "structure": {"repeat_in_the_plane_A": [[3.845, 0.0, 0.0], [1.9225, 10.3529, 0.0]], "lower_crystal": {"fills_the_heights_below_A": 3.937, "vectors_A": [[-3.845, 0.0, 0.0], [-1.9225, -10.3529, 0.0], [1.9225, 4.284, 0.357]], "atoms_A": [["Ir", 1.922, 4.564, 6.615]]}, "atoms_between_A": [["Ir", 1.922, 5.638, 4.11], ["Ir", 3.845, 9.928, 4.468], ["Ir", 3.845, 3.849, 4.836], ["Ir", 1.922, 8.133, 5.183], ["Ir", 1.922, 2.07, 5.553], ["Ir", 3.845, 6.337, 5.909], ["Ir", 3.845, 0.282, 6.261], ["Ir", 1.922, 4.559, 6.599], ["Ir", 3.845, 8.868, 6.932], ["Ir", 3.845, 2.781, 7.364], ["Ir", 1.922, 7.064, 7.662], ["Ir", 1.922, 1.01, 8.065], ["Ir", 3.845, 5.265, 8.422], ["Ir", 1.922, 9.568, 8.738], ["Ir", 1.922, 3.509, 9.144], ["Ir", 3.845, 7.79, 9.379], ["Ir", 3.845, 1.712, 9.867], ["Ir", 1.922, 6.007, 10.161], ["Ir", 3.845, 10.257, 10.568], ["Ir", 3.845, 4.198, 10.999], ["Ir", 1.922, 8.489, 11.228], ["Ir", 1.922, 2.378, 11.59], ["Ir", 3.845, 6.73, 11.772], ["Ir", 3.845, 0.632, 12.363], ["Ir", 3.845, 9.106, 12.932], ["Ir", 1.922, 4.521, 13.027], ["Ir", 3.845, 6.081, 14.046], ["Ir", 1.922, 1.765, 14.121], ["Ir", 1.922, 8.001, 14.549], ["Ir", 3.845, 3.602, 14.818], ["Ir", 3.845, 9.738, 15.347], ["Ir", 1.922, 5.422, 15.611], ["Ir", 3.845, 1.164, 15.906], ["Ir", 3.845, 7.233, 16.349], ["Ir", 1.922, 2.927, 16.617], ["Ir", 1.922, 9.01, 17.039], ["Ir", 3.845, 4.695, 17.397], ["Ir", 1.922, 0.462, 17.761], ["Ir", 1.922, 6.496, 18.119], ["Ir", 3.845, 2.219, 18.442], ["Ir", 3.845, 8.295, 18.82], ["Ir", 1.922, 3.995, 19.169], ["Ir", 1.922, 10.071, 19.523], ["Ir", 3.845, 5.779, 19.871], ["Ir", 1.922, 1.509, 20.257], ["Ir", 1.922, 7.57, 20.614], ["Ir", 3.845, 3.283, 20.943], ["Ir", 3.845, 9.363, 21.321], ["Ir", 1.922, 5.074, 21.673], ["Ir", 3.845, 0.793, 22.024], ["Ir", 3.845, 6.855, 22.38], ["Ir", 1.922, 2.584, 22.747]], "upper_crystal": {"fills_the_heights_above_A": 22.921, "vectors_A": [[3.845, 0.0, 0.0], [1.9225, 10.3529, 0.0], [-1.9225, -4.284, 0.357]], "atoms_A": [["Ir", 3.845, 5.789, 19.887]]}}, "notes_on_the_results": {"doubts": ["In the transmission's longer slab r²SCAN leaves a force of 0.11 eV/Å on a relaxed atom."]}, "run_times": ["r²SCAN relaxation between two leads, in our DFT code (92 atoms): 16 s on one H200.", "r²SCAN transmission in our DFT code (136 atoms): 1,671 s on one H200.", "PBEsol transmission in our DFT code (136 atoms): 452 s on one H200.", "LAK transmission in our DFT code (136 atoms): 1,776 s on one H200.", "transmission in our DFT code, with no result as it passed its time limit: 7,204 s on one H200.", "PBEsol+SOC transmission in our DFT code (136 atoms): 10,151 s on 32 vCPUs (AMD EPYC).", "PBEsol+SOC transmission in our DFT code (136 atoms): 696 s on one H200."]}